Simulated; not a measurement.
{"formula": "La3Ga2Al", "space_group": "P4/mmm", "property": "Bader charges", "method": {"name": "r²SCAN, with Bader's analysis of the density", "program": "our DFT code", "known_error": "In our tests on over 100 crystals, our DFT code's and VASP's mean charges of an element differed by 0.01 e in the median, and by about 0.3 e at most, in perchlorates, where our DFT code's match a calculation with all the electrons."}, "notes": ["Sites are numbered by element in the order of the structure's list, and are given only where an element's atoms differ by 0.05 e or more.", "A Bader charge is not an oxidation state: in a salt it's usually smaller, and in an alloy it also counts how the atoms share the space.", "Our own script averages the atoms' charges, and gives any maximum of the density on a bond between two like atoms of a non-metal or metalloid to those atoms.", "Electrons between the atoms, as in an electride, count as an atom's unless the density has a maximum there."], "values": {"mean_charges_e": {"La": 1.17, "Ga": -1.2, "Al": -1.11}, "charges_of_unlike_sites_e": {"La1": 1.2, "La2": 1.15}, "mean_basin_volumes_Å3": {"La": 25.0, "Ga": 29.0, "Al": 29.9}}, "structure": {"cell": {"a": 3.787, "c": 11.352}, "sites": [["La", "1a", 0, 0, 0], ["La", "2g", 0, 0, 0.3301], ["Ga", "2h", 0.5, 0.5, 0.1655], ["Al", "1d", 0.5, 0.5, 0.5]], "relaxed_in": "r²SCAN", "starting_structure": "a calculated one from the Alexandria database"}, "ground_state": {"method": "r²SCAN", "program": "our DFT code", "energy_above_hull_meV_per_atom": 75, "magnetic_order": "none"}, "run_times": {"this_property": ["Our DFT code, r²SCAN single point with Bader charges (6 atoms, 486 k-points): 17 s on 4 vCPUs (AMD EPYC)."]}}